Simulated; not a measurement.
{"formula": "HfZrBiSb", "space_group": "P-3m1", "property": "plasma frequency and Fermi velocity", "method": {"name": "r²SCAN+rVV10", "program": "The DFT code and BoltzTraP2 26.3.1", "known_error": "In our tests on 28 metals, its plasma frequencies missed the measured ones by 13% in the median and were mostly too high, most of all in the magnets Fe and FeSn, at 1.7 and 2.6 times the measured."}, "notes": ["BoltzTraP2 interpolated the bands from 2189 irreducible k-points. The sums over the Fermi surface are at 300 K, without spin–orbit coupling. The plasma frequency is Drude's, unscreened. All electrons are taken to have one mean free path λ, which isn't calculated. Correlations that make electrons heavier are left out."], "structure": {"cell": {"a": 4.138, "c": 13.555}, "sites": [["Hf", "2d", "1/3", "2/3", 0.1133], ["Zr", "2d", "1/3", "2/3", 0.3854], ["Bi", "2d", "1/3", "2/3", 0.7528], ["Sb", "1a", 0, 0, 0], ["Sb", "1b", 0, 0, 0.5]], "relaxed_in": "r²SCAN+rVV10", "starting_structure": "a calculated one from the Open Quantum Materials Database"}, "values": {"plasma_frequency_eV": 2.29, "rms_fermi_velocity_1e5_m_per_s": 3.77, "resistivity_times_mean_free_path_1e-16_ohm_m2": 37.8, "lowest_plasma_frequency_eV": 1.82, "highest_plasma_frequency_eV": 2.49, "resistivity_times_mean_free_path_along_best_axis_1e-16_ohm_m2": 32.8, "resistivity_times_mean_free_path_along_worst_axis_1e-16_ohm_m2": 54.6}, "ground_state": {"method": "r²SCAN+rVV10", "program": "dft", "energy_above_hull_meV_per_atom": 72, "magnetic_order": "none"}, "notes_on_the_results": {"notes": ["The plasma frequency is 2.49 eV in the ab plane and 1.82 along c, with a root mean square of 2.29. On their own k-mesh, these sums have 0.36 states per eV and atom at the Fermi level.", "The resistivity times λ is 32.8 × 10⁻¹⁶ Ω m² in the ab plane and 54.6 along c, with a harmonic mean of 37.8."]}, "run_times": {"this_property": ["r²SCAN+rVV10 single point with band energies (8 atoms, 225 k-points, bands at 58 k-points): 22 s on 4 vCPUs (Intel Xeon).", "r²SCAN+rVV10 single point with band energies, 9 runs (8 atoms, 225 k-points): from 10 s (bands at 328 k-points) to 45 s (bands at 1,095 k-points) on 16 vCPUs, summing to 3.5 min.", "BoltzTraP2, band interpolation and Boltzmann transport, 5 runs (8 atoms, 8 bands): from 3 s (58 irreducible k-points) to 44 s (2,189 irreducible k-points) on 4 vCPUs (Intel Xeon), summing to 67 s.", "Together these used 62 vCPU-minutes."]}}